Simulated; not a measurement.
{"material": "amorphous In₆₆Ga₂₃Sn₁₁ oxide", "family": "amorphous oxide semiconductors", "design": {"base": "In", "second": "Sn", "second_percent": 11, "third": "Ga", "third_percent": 23, "fourth": null, "fourth_percent": 0}, "nominal_atomic_percent": {"Ga": 9.0, "In": 25.83, "O": 60.86, "Sn": 4.31}, "method": "One cell of this glass, which learned potentials quenched from the melt and DFT then relaxed. One cell's values scatter about the glass's. Springs kept the hot anions from pairing. So fast a quench leaves more disorder than a real glass has, and the composition may really crystallise or unmix. VASP then calculated the cells in r²SCAN+rVV10 at one k-point, without spin. A cell counts as relaxed if no force is over 0.15 eV/Å. A learned potential proposes how the ions follow a strain or a field, and directions in which it slides are pinned. That can leave one cell's modulus a fifth too high. The moduli are Voigt's averages, an upper bound. Neighbours are counted within 1.32 times the cation's usual distance to its three nearest anions, and their means are over the cations. The mean bond length averages each kind of bond's median. The formation energy is from the elements' crystals and molecules, whose runs had their own cutoff and k-meshes, with no correction. The electrons' responses are plain r²SCAN's. ε∞ is from our DFT code, by perturbation theory on a 3×3×3 mesh, with the cells as VASP had relaxed them. The ions' part of κ is VASP's, with Born charges from a finite field at one k-point. The spectrum is VASP's, of independent electrons on a 3×3×3 mesh, with the empty bands raised by HSE06's shift. Tauc's line is fitted where α is 30,000 to 200,000 per cm, and no gap is given where it ends well below the cells' lowest transitions. The index is at 633 nm, from our DFT code's ε∞, with that spectrum's dispersion.", "check_against_measurements": {"summary": "Against measurements on dense films and bulk glasses of oxides and oxynitrides, this method's mean error, and its root-mean-square error in a change, were: density 1% low and 5% (45 cases); Young's modulus 18% low and 21% (29 cases); index 1% high and 3% (34 cases); dielectric constant κ 3% low and 37% (76 cases); Tauc gap 13% low and 23% (31 cases, and 1 with no value). Over amorphous materials of all sorts, they were 1% high and 2% for 50 bond lengths, and 1% high and 13% for 53 coordination numbers. No formation energy or thermal conductivity was compared. Those cases had ε∞ from VASP's finite field at one k-point, so the index and κ with our DFT code's ε∞ haven't been compared with measurements.", "properties": {"density": {"bar": "met", "least_change_taken_as_resolved": "12%"}, "Young's modulus": {"bar": "missed, with an error in a change of 21% (23% among films), against a bar of 11% and 64% for predicting no change", "least_change_taken_as_resolved": "26%"}, "refractive index": {"bar": "missed, with an error in a change of 4.1% among films, against a bar of 3.5% and 19% for predicting no change", "least_change_taken_as_resolved": "7%"}, "dielectric constant κ": {"bar": "missed, with an error in a change of 37% (45% among films), against a bar of 15% and 90% for predicting no change", "least_change_taken_as_resolved": "57%"}, "mean bond length": {"bar": "missed, with an error in a change of 2.7% among films, against a bar of 2% and 22% for predicting no change", "least_change_taken_as_resolved": "4%"}, "mean coordination number": {"bar": "missed, with an error in a change of 13% (15% among films), against a bar of 10% and 69% for predicting no change", "least_change_taken_as_resolved": "17%"}}}, "atoms_in_the_cell": {"Ga": 9, "In": 25, "O": 59, "Sn": 4}, "density_g_per_cm3": 6.654, "youngs_modulus_gpa": 121.639, "mean_coordination": 5.5, "mean_bond_length_angstrom": 2.101, "formation_energy_ev_per_atom": -1.851, "static_dielectric_constant": 16.272, "refractive_index": 2.136, "bulk_modulus_gpa": 121.848, "shear_modulus_gpa": 45.605, "electronic_dielectric_constant": 4.331, "hse06_gap_between_levels_at_gamma_ev": 2.54, "failures": [], "structure_from_the_learned_potential": {"cubic_cell_side_angstrom": 10.722, "positions_angstrom": {"Ga": [[6.57, 5.316, 7.33], [3.547, 5.782, 7.075], [9.401, 3.143, 7.095], [9.161, 7.181, 4.867], [7.516, 1.027, 2.302], [9.629, 9.126, 2.391], [10.626, 6.322, 1.845], [6.395, 8.481, 6.381], [1.901, 6.391, 10.036]], "In": [[4.71, 0.251, 4.371], [7.33, 2.961, 9.859], [2.254, 9.02, 1.653], [5.731, 3.682, 2.058], [9.123, 4.003, 3.125], [1.158, 7.858, 7.083], [0.757, 5.007, 5.245], [6.78, 2.447, 5.217], [1.719, 3.484, 1.415], [7.658, 6.263, 0.889], [4.32, 0.896, 1.342], [4.709, 0.875, 7.841], [10.238, 8.871, 9.798], [4.037, 8.649, 9.438], [3.24, 5.835, 2.51], [3.444, 3.084, 4.691], [8.758, 10.55, 4.924], [9.467, 5.975, 8.315], [1.98, 0.704, 9.557], [5.903, 8.753, 1.979], [3.422, 7.992, 4.738], [7.073, 8.433, 9.335], [4.472, 4.032, 9.905], [8.12, 0.476, 8.044], [10.033, 1.652, 0.16]], "O": [[6.457, 1.699, 8.444], [2.463, 1.145, 4.78], [0.761, 9.967, 2.615], [9.646, 8.777, 4.228], [10.063, 6.73, 6.421], [2.857, 7.656, 0.197], [1.94, 4.215, 3.572], [6.874, 0.46, 4.205], [10.115, 6.009, 3.668], [7.835, 9.677, 6.616], [4.964, 9.251, 5.475], [2.171, 7.439, 3.109], [7.085, 5.288, 2.735], [9.384, 5.07, 1.264], [2.319, 1.531, 1.859], [3.355, 10.287, 10.698], [5.372, 2.436, 0.334], [2.924, 10.522, 7.858], [3.763, 4.368, 1.163], [2.579, 4.903, 9.231], [6.915, 7.125, 7.628], [8.637, 7.101, 9.86], [4.953, 4.882, 8.039], [4.616, 4.619, 3.761], [4.774, 6.595, 5.857], [0.895, 1.662, 7.64], [10.629, 2.558, 2.316], [6.252, 0.003, 1.447], [9.158, 2.158, 8.911], [10.591, 8.04, 1.163], [5.689, 7.888, 0.036], [0.249, 9.615, 7.769], [7.323, 7.366, 4.976], [4.947, 7.209, 3.096], [0.034, 4.335, 7.724], [9.096, 0.167, 2.657], [7.443, 2.752, 3.219], [4.723, 2.033, 3.181], [1.904, 9.153, 5.572], [8.18, 2.085, 0.817], [10.658, 0.707, 5.063], [9.804, 3.788, 5.24], [4.008, 9.8, 2.712], [0.458, 7.065, 9.073], [1.367, 5.561, 1.011], [4.89, 1.807, 5.915], [8.061, 4.415, 8.049], [6.751, 4.54, 5.637], [7.94, 8.132, 1.926], [6.487, 4.722, 10.709], [8.453, 9.931, 9.643], [0.378, 10.616, 10.581], [2.629, 4.025, 6.5], [2.132, 6.44, 5.849], [1.082, 2.674, 10.225], [5.569, 9.524, 8.254], [8.41, 1.742, 6.323], [3.028, 7.289, 8.184], [3.43, 2.317, 8.924]], "Sn": [[0.924, 1.051, 3.314], [1.733, 3.366, 8.262], [1.385, 0.139, 6.425], [6.023, 5.964, 4.333]]}}, "structure_relaxed_by_dft": {"cubic_cell_side_angstrom": 10.706, "positions_angstrom": {"Ga": [[6.541, 5.331, 7.381], [3.521, 5.782, 7.085], [9.761, 2.849, 6.941], [9.141, 7.165, 4.861], [7.507, 1.032, 2.294], [9.649, 9.121, 2.384], [10.599, 6.316, 1.83], [6.371, 8.45, 6.335], [1.901, 6.389, 10.02]], "In": [[4.703, 0.255, 4.379], [7.353, 3.031, 9.788], [2.267, 8.968, 1.675], [5.749, 3.665, 2.033], [9.105, 3.99, 3.084], [1.119, 7.875, 7.087], [0.781, 5.015, 5.202], [6.798, 2.465, 5.267], [1.704, 3.471, 1.369], [7.619, 6.276, 0.873], [4.344, 0.872, 1.348], [4.676, 0.887, 7.836], [10.197, 8.862, 9.777], [4.089, 8.549, 9.518], [3.255, 5.837, 2.452], [3.441, 3.088, 4.67], [8.722, 10.519, 4.935], [9.461, 5.909, 8.33], [2.046, 0.721, 9.71], [5.943, 8.737, 2.027], [3.405, 7.971, 4.743], [7.078, 8.467, 9.314], [4.459, 4.012, 9.9], [8.063, 0.492, 8.05], [9.959, 1.587, 0.152]], "O": [[6.433, 1.775, 8.363], [2.449, 1.152, 4.732], [0.797, 9.929, 2.645], [9.625, 8.774, 4.229], [10.01, 6.725, 6.435], [2.949, 7.526, 0.302], [1.954, 4.208, 3.536], [6.862, 0.413, 4.171], [10.099, 5.99, 3.662], [7.783, 9.654, 6.641], [4.91, 9.259, 5.535], [2.154, 7.394, 3.133], [7.129, 5.283, 2.768], [9.353, 5.074, 1.223], [2.303, 1.489, 1.739], [3.37, 10.182, 0.02], [5.354, 2.396, 0.297], [2.782, 10.677, 7.854], [3.734, 4.322, 1.155], [2.567, 4.894, 9.215], [6.781, 7.168, 7.653], [8.641, 7.139, 9.832], [4.911, 4.887, 8.056], [4.632, 4.592, 3.734], [4.748, 6.575, 5.835], [0.739, 1.881, 7.283], [10.621, 2.559, 2.264], [6.27, 10.686, 1.417], [9.177, 2.117, 8.871], [10.628, 8.038, 1.146], [5.769, 7.824, 0.086], [0.165, 9.656, 7.715], [7.295, 7.359, 4.969], [4.955, 7.188, 3.095], [0.034, 4.342, 7.706], [9.123, 0.194, 2.558], [7.431, 2.738, 3.255], [4.71, 2.016, 3.151], [1.915, 9.151, 5.594], [8.136, 2.162, 0.816], [10.621, 0.679, 4.989], [9.898, 3.69, 5.163], [4.022, 9.766, 2.735], [0.465, 7.081, 9.058], [1.344, 5.533, 0.991], [4.884, 1.816, 5.899], [7.936, 4.503, 8.262], [6.769, 4.552, 5.682], [7.976, 8.115, 1.95], [6.42, 4.715, 0.084], [8.434, 9.975, 9.68], [0.386, 10.574, 10.574], [2.648, 4.026, 6.483], [2.102, 6.453, 5.88], [1.037, 2.638, 10.147], [5.502, 9.611, 8.375], [8.441, 1.67, 6.277], [3.019, 7.308, 8.214], [3.399, 2.32, 8.922]], "Sn": [[0.924, 1.058, 3.264], [1.734, 3.366, 8.238], [1.33, 0.16, 6.385], [6.018, 5.927, 4.336]]}}, "run_times": ["r²SCAN response to a field in our DFT code, 4 runs (97 to 100 atoms): 27 to 35 s each on one H100."]}